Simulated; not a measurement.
{"formula": "Y5Co2Ag", "space_group": "I4/mcm", "property": "orbital make-up of the electronic states", "method": {"name": "r²SCAN, with Löwdin's projections of the states", "program": "our DFT code", "known_error": "In our tests on 61 crystals, our DFT code and VASP agreed within 0.05 eV on a centre and 1 point on a share nine times in ten, but another choice of orbitals often changes a share by 10 to 60% of itself, and typically moves a centre by 0.1 eV, or by 0.3 for an early metal's d and 0.7 for a metal's p."}, "notes": ["Our DFT code projects the states on free atoms' orbitals, made orthogonal by Löwdin's method, and our own script averages over energy, so counts and shares are approximate.", "A shell's centre is the mean energy of the middle 80% of its filled states, over all its element's atoms, and its marks are the means around their 10% and 90% points. Its count includes its share of the bonds, so a formally empty shell has one too.", "Energies are from the Fermi level, and states are counted down to −12 eV, or −17 for Y 4d. A shell may have gaps between its marks, so its centre is a mean and needn't be a level. Weight in a distant band can pull a mark far out, and the centre too.", "Densities of states are of both spins, and are converged to about 5%, except beside narrow peaks and in dips. Those at the Fermi level are averaged over about 0.1 eV, so beside a steep edge they take in its tail.", "The rest of the states lies in shells that aren't named, such as most elements' outer s, or in no orbital, as between the atoms. Most metals' empty p shells aren't projected on, so their neighbours' counts and shares take in part of that weight.", "The d shell of Y is wide enough to take in part of the neighbours' states, so its weight in the filled states and at the Fermi level can be too high.", "The remaining notes are on the crystal's structure and ground state.", "r²SCAN puts the magnetic metals Cr, Fe and Co too low in energy beside many of their compounds, so one that has been made can seem unstable, most of all where that element is among its competing phases.", "r²SCAN can give a metal moments that are too large, or that the real one lacks, and can choose the wrong order."], "values": {"filled_shells": {"Y 4d": {"electrons_per_atom": 2.1, "centre_eV": -1.54, "lower_mark_eV": -3.4, "upper_mark_eV": -0.2}, "Co 3d": {"electrons_per_atom": 7.9, "centre_eV": -1.66, "lower_mark_eV": -2.4, "upper_mark_eV": -0.7}, "Ag 4d": {"electrons_per_atom": 9.7, "centre_eV": -5.14, "lower_mark_eV": -5.2, "upper_mark_eV": -5.1}}, "states_at_the_fermi_level_per_eV_per_atom": 0.75, "mean_states_per_eV_per_atom_in_ranges_from_the_fermi_level": {"−1.5 to 0 eV": 1.08, "−0.3 to 0 eV": 0.86, "0 to 0.3 eV": 0.89, "0 to 1.5 eV": 1.13}, "shares_at_the_fermi_level_percent": {"Y 4d": 66, "Co 3d": 15, "Ag 4d": 1, "the rest": 18}, "states_at_the_fermi_level_per_eV_per_atom_of_its_element": {"Y 4d": 0.79, "Co 3d": 0.44, "Ag 4d": 0.038}}, "structure": {"cell": {"a": 7.684, "c": 13.015}, "sites": [["Y", "4c", 0, 0, 0], ["Y", "16l", 0.1585, 0.6585, 0.1355], ["Co", "8h", 0.3644, 0.8644, 0], ["Ag", "4a", 0, 0, 0.25]], "relaxed_in": "r²SCAN", "starting_structure": "a calculated one from the Alexandria database"}, "ground_state": {"method": "r²SCAN", "program": "our DFT code", "energy_above_hull_meV_per_atom": 43, "magnetic_order": "ferrimagnetic"}, "notes_on_the_results": {"notes": ["Within 1.5 eV of the Fermi level the density of states, per eV and atom and averaged over about 0.1 eV, is highest (1.58) at the upper end of that range. Within 1.5 eV of the Fermi level it is lowest (0.72) at −0.75 eV."]}, "run_times": {"this_property": ["Our DFT code, r²SCAN single point with density of states (16 atoms, 6×6×6 k-mesh, 10×10×10 k-mesh for the density of states, spin-polarised): 1.9 min on 16 vCPUs (AMD EPYC)."]}}